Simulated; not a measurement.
{"formula": "KLiMg2Br6", "space_group": "C2/c", "property": "Bader charges", "method": {"name": "r²SCAN+rVV10, with Bader's analysis of the density", "program": "our DFT code", "known_error": "In our tests on over 100 crystals, our DFT code's and VASP's mean charges of an element differed by 0.01 e in the median, and by about 0.3 e at most, in perchlorates, where our DFT code's match a calculation with all the electrons."}, "notes": ["A Bader charge is not an oxidation state: in a salt it's usually smaller, and in an alloy it also counts how the atoms share the space.", "Our own script averages the atoms' charges, and gives any maximum of the density on a bond between two like atoms of a non-metal or metalloid to those atoms.", "The remaining notes are on the crystal's structure and ground state.", "The gap of a halide in r²SCAN+rVV10 is typically 25 to 35% too narrow, by our tests."], "structure": {"cell": {"a": 14.064, "b": 12.503, "c": 7.814, "beta": 111.47}, "sites": [["K", "4e", 0, 0.148, 0.25], ["Li", "4e", 0, 0.8122, 0.25], ["Mg", "8f", 0.1894, 0.4299, 0.2033], ["Br", "8f", 0.127, 0.2603, 0.0402], ["Br", "8f", 0.1207, 0.0622, 0.6628], ["Br", "8f", 0.1285, 0.4182, 0.4742]], "relaxed_in": "r²SCAN+rVV10", "starting_structure": "a calculated one from the Alexandria database"}, "values": {"mean_charges_e": {"K": 0.85, "Li": 0.9, "Mg": 1.7, "Br": -0.86}, "mean_basin_volumes_Å3": {"K": 21.5, "Li": 4.0, "Mg": 6.6, "Br": 45.5}}, "ground_state": {"method": "r²SCAN+rVV10", "program": "our DFT code", "energy_above_hull_meV_per_atom": 94, "magnetic_order": "none"}, "notes_on_the_results": {"notes": ["The basins leave out 2% of the cell, where the density is under 0.001 electrons per bohr³."]}, "run_times": {"this_property": ["Our DFT code, r²SCAN+rVV10 single point with Bader charges (20 atoms, 75 k-points): 19 s on 16 vCPUs (Intel Xeon)."]}}